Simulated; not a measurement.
{"material": "amorphous Co₆₃Ni₂₁B₁₆", "nominal_atomic_percent": {"B": 16.0, "Co": 63.0, "Ni": 21.0}, "how_its_cells_were_made": "The learned potential PET-OMat-S 1.0 cooled 4 melts of about 100 atoms (starting temperature 2600 to 2800 K) at 71 to 78 K/ps, with its pressure corrected to DFT's, to 45% of their starting temperature, and then to 300 K in a few ps. VASP, in r²SCAN at one k-point, with collinear spin from a ferromagnetic start, then relaxed each glass's atoms and volume at 0 K. So fast a quench leaves more disorder than a real glass has, and the composition may really crystallise or unmix.", "cell": "Number 2 of 4. One cell's values scatter about the glass's.", "atoms_in_the_cell": {"B": 16, "Co": 64, "Ni": 21}, "structure": {"method": "A learned potential's quench, relaxed in r²SCAN by VASP.", "cubic_cell_side_angstrom": 10.034, "positions_angstrom": {"B": [[6.01, 1.64, 6.31], [9.0, 1.71, 4.53], [2.65, 3.31, 0.58], [8.39, 3.51, 7.32], [2.38, 0.43, 9.21], [7.7, 7.04, 6.35], [9.09, 5.66, 3.86], [4.2, 9.53, 7.43], [9.35, 3.19, 1.79], [3.78, 3.44, 7.7], [4.65, 8.87, 4.05], [1.3, 1.83, 6.67], [3.41, 5.46, 3.1], [5.87, 3.46, 2.68], [7.83, 8.43, 1.29], [2.95, 2.84, 4.07]], "Co": [[0.38, 5.48, 5.48], [9.53, 1.26, 2.58], [1.79, 6.47, 7.47], [2.65, 6.83, 9.67], [5.91, 6.1, 6.29], [8.16, 9.17, 3.44], [3.13, 1.34, 0.86], [8.22, 5.06, 5.87], [8.54, 9.76, 9.41], [6.64, 6.16, 0.56], [7.09, 6.46, 4.11], [4.33, 9.76, 9.47], [9.76, 0.59, 6.0], [6.02, 0.17, 3.5], [5.42, 5.46, 2.53], [2.05, 4.03, 6.4], [2.53, 8.73, 8.09], [2.15, 5.11, 1.41], [4.27, 5.17, 0.59], [8.62, 7.19, 9.89], [0.49, 5.83, 9.61], [4.61, 7.49, 0.62], [7.45, 0.37, 5.39], [0.33, 9.46, 4.12], [0.9, 7.25, 1.28], [2.6, 8.67, 4.09], [3.49, 0.93, 3.71], [7.45, 2.2, 3.13], [9.72, 9.18, 1.41], [2.19, 2.26, 8.44], [8.49, 4.53, 0.14], [6.42, 4.36, 4.48], [9.69, 2.25, 8.38], [4.08, 4.47, 4.75], [2.33, 0.1, 6.04], [3.03, 7.22, 2.28], [1.71, 4.41, 3.79], [9.43, 3.6, 3.81], [1.43, 2.67, 2.22], [3.81, 3.46, 2.38], [1.69, 0.2, 2.45], [10.01, 5.1, 1.99], [7.71, 4.65, 2.45], [7.9, 1.16, 7.62], [0.93, 8.21, 6.18], [0.67, 1.04, 0.3], [0.19, 4.47, 7.85], [3.8, 5.5, 6.95], [7.39, 0.31, 1.56], [3.37, 2.24, 5.95], [1.23, 1.8, 4.48], [5.28, 2.32, 4.37], [6.38, 8.33, 5.28], [5.36, 5.1, 8.64], [4.42, 2.92, 9.65], [6.29, 1.08, 9.67], [0.71, 0.21, 8.01], [0.45, 8.21, 9.01], [6.98, 7.39, 8.19], [9.01, 7.52, 4.96], [3.75, 8.01, 6.12], [6.39, 8.75, 9.97], [7.68, 5.27, 8.21], [2.56, 4.58, 8.93]], "Ni": [[4.7, 1.5, 7.78], [6.19, 8.0, 2.42], [2.26, 9.04, 0.53], [4.19, 9.41, 2.04], [6.31, 3.7, 0.75], [4.68, 6.89, 4.19], [8.63, 7.0, 2.33], [7.55, 2.71, 5.66], [6.83, 3.07, 8.5], [9.87, 3.03, 6.03], [0.8, 7.0, 3.56], [0.64, 3.48, 0.11], [5.36, 1.66, 1.79], [4.8, 0.18, 5.64], [5.44, 3.61, 6.62], [4.66, 7.5, 8.24], [8.57, 8.88, 7.04], [2.52, 6.32, 5.03], [6.18, 9.57, 7.62], [9.4, 6.71, 7.45], [8.4, 2.13, 0.41]]}}, "density": {"method": "The volume that VASP's r²SCAN gave after the learned potential's quench.", "known_error": "Against 31 measured amorphous metals it was 3% high on average, and its root-mean-square error in a change was 9%.", "g_per_cm3": 8.51}}